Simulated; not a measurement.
{"formula": "SrPd2AuGe", "space_group": "P4/nmm", "property": "optical response and colour of a metal", "method": {"name": "r²SCAN", "program": "dft", "known_error": "In our tests on 21 metals, its reflectance near 633 nm missed the measured one by 4 percentage points in the median, but by 19 to 28 in copper, TiN and AuAl₂, and in an earlier test by 38 in VN."}, "notes": ["The spectrum is that of independent particles, without local fields or spin–orbit coupling. The free electrons' damping isn't calculated, but taken as 0.1 eV. The transitions between bands are smeared by 0.1 eV, and their lifetimes, which would smooth peaks and dips, are left out.", "A reflectance is a flat surface's at normal incidence, and the colour is that of its mirror reflection in daylight. They and ε are means over polarisations. The film is free-standing and has that mean ε, and the sunlight is AM1.5G. The sphere is far smaller than the wavelength, and a value for a range is a mean over photon energy.", "r²SCAN puts the filled d bands of Au too high, so any transitions from them begin too low, in a true metal by some tenths of an eV.", "The lowest plasmon is taken as the first energy at which ε₁ rises through zero with an ε₂ under 2, or under 5 if that zero is sharp. The strongest peak of energy loss can lie far higher. Over 8 eV ε₁ often grazes zero, so the plasmon can be many eV wide, and another zero could have counted. Its energy hasn't been tested against measurement."], "structure": {"origin_choice": 2, "cell": {"a": 5.99, "c": 5.642}, "sites": [["Sr", "2a", 0.75, 0.25, 0], ["Pd", "4e", 0, 0, 0.5], ["Au", "2c", 0.25, 0.25, 0.1751], ["Ge", "2c", 0.25, 0.25, 0.7302]], "relaxed_in": "r²SCAN", "starting_structure": "a calculated one, made by putting other elements into a structure from the Materials Project or the Crystallography Open Database and relaxing it with the learned potential PET-OMat"}, "values": {"unscreened_plasma_energy_of_free_electrons_eV": 4.1, "least_unscreened_plasma_energy_over_polarisations_eV": 3.65, "polarisation_of_plasmon_and_onset": "along c", "lowest_plasmon_eV": 9.56, "interband_onset_eV": null, "reflectance_percent": {"450 nm": 51, "550 nm": 55, "633 nm": 59, "650 nm": 59}, "permittivity_at_633_nm": {"ε1": -5.3, "ε2": 19}, "interband_ε2": {"0.5 eV": 44, "0.75 eV": 32, "1 eV": 27, "1.25 eV": 23, "1.5 eV": 23, "2 eV": 18, "3 eV": 10, "5 eV": 4.1}, "plasmonic_quality_−ε1/ε2_at_633_nm": 0.28, "colour_CIELAB": {"L*": 79, "a*": 2, "b*": 5, "C*": 5}, "sunlight_absorbed_by_an_opaque_piece_percent": 42, "daylight_through_a_10_nm_film_percent": 29, "width_of_hyperbolic_range_eV": 0.0, "absorption_of_a_small_sphere_in_water_um2_per_um3": {"400 to 700 nm": 21, "700 to 1350 nm": 5.6}, "mean_interband_ε2_from_800_to_2500_nm": 29}, "ground_state": {"method": "r²SCAN", "program": "dft", "energy_above_hull_meV_per_atom": 43, "magnetic_order": "none"}, "notes_on_the_results": {"notes": ["The free electrons' plasma energy is 4.10 eV (3.7 across c and 4.9 along c). The plasmon is given for light polarised along c, where the crystal conducts best. That polarisation's ε₁ first rises through zero at 3.27 eV, but with an ε₂ of 6.5 that is too damped to count as a plasmon. The lowest zero that is sharp, or has little loss, is the plasmon at 9.56 eV.", "Up to 8 eV, the mean ε₂ of the transitions between bands has a local peak of 44 at 0.5 eV. For light polarised along c, the ε₂ of the transitions between bands is already over 1 at 0.3 eV, the lowest energy that is looked at, so no onset is given. A clear window, in which it stays under 1 just above the plasmon, is looked for only where the plasmon lies under 5 eV.", "At 633 nm, depending on the polarisation, it reflects 57% across c and 61% along c, a contrast of 4 points.", "The absorption of a small sphere of it in water has no strong, clear peak between 0.5 and 5 eV, but rises to 75 μm² per μm³ by 5 eV. The sphere's plasmon needs ε₁ near −3.5 and a small ε₂.", "From 4.77 eV to 6.80 eV, ε₁ is negative for one polarisation and positive for another, and that is the widest of several such stretches. But to count as hyperbolic it has to be larger in size than ε₂ in both, and no such range is 0.05 eV wide. Within that stretch it comes nearest at 5.96 eV, where ε is 1.1 + 3.2i across c and −1.3 + 3.9i along c."]}, "run_times": {"this_property": ["r²SCAN single point with independent-particle optics (10 atoms, 288 k-points, 169 bands, k·p interpolation between the k-points): 2.0 min on 4 vCPUs (AMD EPYC)."]}}